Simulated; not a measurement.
{"series": "S in place of Si at the grain boundaries of NiSi2 (fluorite)", "what_changes": "the boundary", "about": "These values are gathered from the members' own records, and the series may have further members that aren't given here. A pair of members is compared in the methods that have both. The methods disagree on it if two put it in opposite orders, each by more than any stated margin, and it's otherwise too close to tell if one is within that margin. Signs are counted likewise. A percentage is null where the mean size is within the margin. Agreement between methods doesn't show that they're right.", "quantities": [{"quantity": "segregation energy, in eV: the guest's lowest form at the boundary less its lowest in the bulk, so negative where it's bound", "methods_and_checks": ["r²SCAN relaxations, from a learned potential's search, with the other methods as single points on those structures, scaled to their own lattices. They're at 0 K, with one guest in a small periodic cell. A guest is kept to its named sort of site, in the bulk too, though it may prefer another. In our tests on 6 cases in conducting compounds, twice the area moved the lowest segregation energy by 0.03 eV on average (3% of the mean size, and at most 0.05 eV), and the change in the work of separation by 0.02 eV on average (2% of the mean size, and at most 0.03 eV). Harder searches on other potentials found a form over 0.05 eV lower, in the bulk or at the boundary, in 1 of 20 random cases, and on the faces in 1 of 20. The wider cells were of NiAl, RuAl and TiN, the searches were in those, ZrN and TaN, and neither had a silicide or an antisite. Too few measurements could be compared to pass or fail our segregation energies in conducting compounds. Against the only one, a loosely measured free energy in NiAl, r²SCAN bound the guest too strongly, by 438% of the measured size."], "members": [{"member": "Σ3 (111)[1-10] symmetric tilt boundary", "r²SCAN": -1.68, "PBEsol": -1.4, "RPBE": -1.42}, {"member": "Σ11 (113)[1-10] symmetric tilt boundary", "r²SCAN": -1.67, "PBEsol": -1.4, "RPBE": -1.37}, {"member": "Σ5 (310)[001] symmetric tilt boundary", "r²SCAN": -1.09, "PBEsol": -0.87, "RPBE": -0.87}, {"member": "Σ5 (210)[001] symmetric tilt boundary", "r²SCAN": -1.11, "PBEsol": -0.85, "RPBE": -0.88}], "agreement": {"margin": 0.05, "all methods": {"on_each_member's_sign": {"agree": 4, "disagree": 0}, "on_each_pair's_order": {"agree": 4, "disagree": 0, "too_close_to_tell": 2}}, "PBEsol against r²SCAN": {"on_each_member's_sign": {"agree": 4, "disagree": 0}, "on_each_pair's_order": {"agree": 4, "disagree": 0, "too_close_to_tell": 2}, "mean_difference": 0.258, "mean_absolute_difference_as_percent_of_the_mean_size": 18.6, "mean_absolute_difference_in_changes_between_members_as_percent_of_their_mean_size": 8.2}, "RPBE against r²SCAN": {"on_each_member's_sign": {"agree": 4, "disagree": 0}, "on_each_pair's_order": {"agree": 4, "disagree": 0, "too_close_to_tell": 2}, "mean_difference": 0.253, "mean_absolute_difference_as_percent_of_the_mean_size": 18.2, "mean_absolute_difference_in_changes_between_members_as_percent_of_their_mean_size": 11.6}}}, {"quantity": "change in the ideal work of separation, in eV for each guest, when the boundary is parted into two free faces, with the guest in its lowest form on or just under either face", "methods_and_checks": ["r²SCAN relaxations, from a learned potential's search, with the other methods as single points on those structures, scaled to their own lattices. They're at 0 K, with one guest in a small periodic cell. A guest is kept to its named sort of site, in the bulk too, though it may prefer another. In our tests on 6 cases in conducting compounds, twice the area moved the lowest segregation energy by 0.03 eV on average (3% of the mean size, and at most 0.05 eV), and the change in the work of separation by 0.02 eV on average (2% of the mean size, and at most 0.03 eV). Harder searches on other potentials found a form over 0.05 eV lower, in the bulk or at the boundary, in 1 of 20 random cases, and on the faces in 1 of 20. The wider cells were of NiAl, RuAl and TiN, the searches were in those, ZrN and TaN, and neither had a silicide or an antisite. Too few measurements could be compared to pass or fail our changes to cohesion in conducting compounds. r²SCAN had the right sign for 0 of 2 guests that mechanical tests find to strengthen NiAl's boundaries, or for 2 of 2 with the guest left where the cut finds it. No other compound was checked."], "members": [{"member": "Σ3 (111)[1-10] symmetric tilt boundary", "r²SCAN": -0.44, "PBEsol": -0.23, "RPBE": -0.46}, {"member": "Σ11 (113)[1-10] symmetric tilt boundary", "r²SCAN": -0.88, "PBEsol": -0.63, "RPBE": -0.99}, {"member": "Σ5 (310)[001] symmetric tilt boundary", "note": "So its faces are metastable, and the value of a guest that disturbs them is unsure by up to about 0.9 eV. ", "r²SCAN": -1.7, "PBEsol": -1.53, "RPBE": -1.59}, {"member": "Σ5 (210)[001] symmetric tilt boundary", "r²SCAN": -1.7, "PBEsol": -1.64, "RPBE": -1.61}], "agreement": {"margin": 0.05, "all methods": {"on_each_member's_sign": {"agree": 4, "disagree": 0}, "on_each_pair's_order": {"agree": 5, "disagree": 0, "too_close_to_tell": 1}}, "PBEsol against r²SCAN": {"on_each_member's_sign": {"agree": 4, "disagree": 0}, "on_each_pair's_order": {"agree": 5, "disagree": 0, "too_close_to_tell": 1}, "mean_difference": 0.172, "mean_absolute_difference_as_percent_of_the_mean_size": 14.6, "mean_absolute_difference_in_changes_between_members_as_percent_of_their_mean_size": 13.3}, "RPBE against r²SCAN": {"on_each_member's_sign": {"agree": 4, "disagree": 0}, "on_each_pair's_order": {"agree": 5, "disagree": 0, "too_close_to_tell": 1}, "mean_difference": 0.0175, "mean_absolute_difference_as_percent_of_the_mean_size": 7.0, "mean_absolute_difference_in_changes_between_members_as_percent_of_their_mean_size": 16.7}}}]}